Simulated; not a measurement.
{"formula": "TlCuCoCl6", "space_group": "P1", "property": "refractive index and optical absorption", "method": {"name": "r²SCAN+U+rVV10 by independent particles, moved to HSE06's gap, without excitons, local fields, phonons or spin–orbit coupling", "program": "dft", "known_error": "We have no test on magnets, and in our tests on 54 other crystals with direct gaps over 1.2 eV, it missed the refractive index measured below the gap by 3% on average."}, "notes": ["The onsets share the error of HSE06's gap. In our tests on 44 magnetic insulators of 3d metals, HSE06 missed the measured gap, mostly an edge of absorption, by 0.7 eV on average, and was usually too wide.", "The remaining notes are on the crystal's structure and ground state.", "r²SCAN binds monovalent Cu in halides too weakly against divalent Cu and the metal, by 0.3 to 0.5 eV for each Cu atom in our tests against measurement. So it makes the real CuCl, CuBr and CuI unstable, and halides with less Cu too stable.", "r²SCAN+U+rVV10 can choose the wrong magnetic order, or give one to a crystal that really has none.", "With a U, an order of the d orbitals can distort a crystal far more than it really does."], "caution": "Some of these results are doubtful; see the notes after them.", "structure": {"cell": {"a": 6.143, "b": 8.856, "c": 8.898, "alpha": 77.33, "beta": 70.13, "gamma": 70.37}, "sites": [["Tl", "1a", 0, 0, 0], ["Tl", "1a", 0.4963, 0.47, 0.5314], ["Cu", "1a", 0.2522, 0.0495, 0.4306], ["Cu", "1a", 0.7483, 0.5665, 0.9491], ["Co", "1a", 0.2706, 0.3945, 0.0967], ["Co", "1a", 0.7285, 0.9054, 0.6053], ["Cl", "1a", 0.0381, 0.3093, 0.355], ["Cl", "1a", 0.0446, 0.9297, 0.3396], ["Cl", "1a", 0.0938, 0.2823, 0.9543], ["Cl", "1a", 0.4339, 0.8616, 0.9036], ["Cl", "1a", 0.4363, 0.1481, 0.555], ["Cl", "1a", 0.4825, 0.5159, 0.1934], ["Cl", "1a", 0.5194, 0.807, 0.4797], ["Cl", "1a", 0.5589, 0.4443, 0.8509], ["Cl", "1a", 0.5663, 0.097, 0.1394], ["Cl", "1a", 0.9055, 0.0425, 0.72], ["Cl", "1a", 0.9524, 0.6599, 0.0681], ["Cl", "1a", 0.9552, 0.6432, 0.6881]], "relaxed_in": "r²SCAN+U+rVV10 (U = 2.3 eV on Co)", "starting_structure": "a calculated one from the Alexandria database"}, "values": {"refractive_index_at_long_wavelengths": 2.32, "electronic_permittivity": 5.39, "refractive_index_at_589_nm": 2.04, "refractive_index_at_589_nm_by_polarisation": {"at 27° from b": 2.0, "at 44° from c": 1.99, "at 20° from a": 2.14}, "birefringence_at_long_wavelengths": 0.13, "birefringence_at_589_nm": 0.151, "abbe_number": null, "onset_of_direct_absorption_at_1_per_μm_eV": 1.37, "onset_above_band_gap_eV": 0.07, "onset_of_direct_absorption_at_10_per_μm_eV": 1.48, "direct_absorption_at_589_nm_per_μm": 13, "efficiency_of_an_ideal_solar_cell_0.5_μm_thick_by_direct_absorption_percent": 31.5}, "ground_state": {"method": "r²SCAN+U+rVV10", "program": "dft", "energy_above_hull_meV_per_atom": 64, "magnetic_order": "antiferromagnetic", "kind_of_order_is_decided_in_this_method": false}, "notes_on_the_results": {"notes": ["Every transition is moved up by 0.69 eV, which makes the least direct gap 1.32 eV, as in HSE06. The band gap in HSE06 is 1.29 eV, and without phonons nothing is absorbed between the two.", "The transition across r²SCAN+U+rVV10's least direct gap is forbidden or nearly so: its Kane energy 2|p|²/m is under 0.01 eV. No transition at that point up to 3.0 eV higher has a mean Kane energy of 1 eV.", "The polarisations' onsets lie close together: their spread, from where one reaches 1 per μm to where all do, is 0.05 eV.", "Up to 8 eV, the mean ε₂, smoothed by 0.1 eV, has peaks of 4.6 at 1.6 eV and 2.9 at 2.0 eV.", "Light of 589 nm lies above the direct gap, so the index there is the real part of a complex one, which we haven't tested and which can change fast with the wavelength. The mean index doesn't rise from 656 nm to 486, where it is 2.44 and 2.14, so it has no Abbe number.", "Sunlight (AM1.5G) offers 36.0 mA/cm² above the band gap of 1.29 eV, of which a film 500 nm thick on a mirror, with no reflection at its front, absorbs 34.4. With only the radiative loss of a perfect absorber with that gap, a film's efficiency would be 31.5%. That is as uncertain as the absorption near the edge.", "The shift exceeds the gap that it corrects, so the strength of the absorption near the edge is uncertain. Where that absorption is strong, the index is uncertain too, even at long wavelengths. In a magnet one shift for all transitions is crude, and those within an ion's own shell, which colour many such crystals, are missing. If p, d or f levels of Tl form a band edge, spin–orbit coupling mixes them, which can brighten a weak or forbidden transition, though not one that parity forbids.", "The remaining notes are on the crystal's structure and ground state.", "The crystal's structure is within 0.1 Å of space group C2.", "The crystal's relaxation began in space group P312 with 9 atoms in the primitive cell, and didn't keep that symmetry.", "The magnetic order is undecided, since the states that were compared may fill their orbitals differently.", "Against the structure on which the magnetic orders were first compared, the lowest one's relaxation strains the crystal by up to 2.3% and shifts atoms by up to 0.39 Å.", "The crystal has moments on Cu, which has no U, and in our tests on such compounds the gap in r²SCAN+U+rVV10 was typically a third of HSE06's."]}, "run_times": {"this_property": ["HSE06 single point with band energies (36 atoms, 8 k-points, bands at 4 k-points, spin-polarised): 2.2 min on 32 vCPUs (AMD EPYC).", "r²SCAN+U+rVV10 single point with independent-particle optics (36 atoms, 60 k-points, 358 bands, k·p interpolation between the k-points, spin-polarised): 6.5 min on 16 vCPUs (AMD EPYC).", "r²SCAN+U+rVV10 single point with independent-particle optics (36 atoms, 60 k-points, 1 k-point for the optics, 72 empty bands, spin-polarised): 63 min on 16 vCPUs (Intel Xeon).", "Together these used 20 vCPU-hours."]}}